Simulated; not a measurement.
{"formula": "CdGaPS", "space_group": "R3m", "property": "point defect", "of": {"defect": "Li on Cd's site"}, "method": {"name": "HSE06 supercell at one k-point, with the atoms held where r²SCAN left them after a search in PBEsol, and corrected for its size", "program": "VASP 6.6.1, with our DFT code for the band gap and the permittivities, and pydefect 0.10.1 for the correction", "known_error": "Only two deep acceptors' levels were checked, which were 0.06 and 0.13 eV deeper than measured; it binds localised holes less deeply than our study in r²SCAN, by up to 2 eV in the widest gaps."}, "notes": ["Charges from +1 to −1 were calculated, in a supercell of 48 atoms whose images lie 10.6 Å apart. There, at one mean-value k-point, away from Γ, VASP relaxed ten defect structures with PBEsol, and then, with r²SCAN, the best at each charge that the defect held. A relaxation stops, often at its first step in the second functional, once it is predicted to gain under 4 meV more in the first or 8 meV in the second, and that gain is counted. One that runs out of steps may have up to 50 meV left. The size correction (after Kumagai and Oba) uses a static permittivity of 10.5 to 10.6 by axis.", "Only the nearest neighbours are listed, so longer bonds may be left out.", "The remaining notes are on the crystal's structure and ground state.", "The gap in r²SCAN is typically 20 to 30% too narrow, by our tests."], "caution": "Some of these results are doubtful; see the notes after them.", "values": {"host_band_gap_eV": 2.13, "stable_charges": [0, -1], "further_charges_may_be_stable": true, "transition_levels": [{"charges": "0/-1", "above_valence_band_eV": null, "below_conduction_band_eV": null}]}, "structure": {"cell": {"a": 3.949, "c": 19.997}, "sites": [["Cd", "3a", 0, 0, 0], ["Ga", "3a", 0, 0, 0.4949], ["P", "3a", 0, 0, 0.1261], ["S", "3a", 0, 0, 0.6112]], "relaxed_in": "r²SCAN", "starting_structure": "a calculated one, made by putting other elements into a structure from the Materials Project or the Crystallography Open Database and relaxing it with the learned potential PET-OMat"}, "ground_state": {"method": "r²SCAN", "program": "our DFT code", "energy_above_hull_meV_per_atom": 39, "magnetic_order": "none"}, "notes_on_the_results": {"notes": ["VASP then ran HSE06 on two of the defect's structures and on the perfect cell, with the atoms held. Those are the states that were stable in r²SCAN or might become so, and the hybrid hasn't tested any other charge. The valence-band top is the perfect cell's highest level, moved by r²SCAN's step from its k-point to the true top, and the gap of 2.1 eV is HSE06's by our DFT code.", "As the Fermi level rises through the gap, the defect's charge goes from 0 to −1. (0/−1) isn't settled: at a charge of 0, the study in r²SCAN, with self-interaction taken out, traps its hole, and the hybrid binds it less than that study does, and by under 0.6 eV if at all, on a structure from that study. It isn't known whether the defect can turn positive.", "Counting from the valence-band top, the study from r²SCAN's energies, in the same gap, has (0/−1) at 0.39 eV. That study's energy at a charge of 0 isn't plain r²SCAN's, whose self-interaction tends to spread a carrier. The trapped hole's energy is taken from its orbital, as calculated in the same structure without that carrier.", "At a charge of −1, it has 3 S at 2.36 to 2.40 Å and 1 P at 2.52 Å, where Cd had 1 P at 2.52 Å and 3 S at 2.54 Å.", "With self-interaction taken out, the study in r²SCAN traps a hole 0.39 eV from the valence-band top, at a charge of 0. Methods can differ by half an eV or more on such a carrier, even on one structure.", "These further numbers aren't settled. A state at a charge of 0 isn't counted, since a carrier is bound less than in r²SCAN with its self-interaction taken out. If it is counted, then by HSE06's own states, at 0 and −1, (0/−1) lies 0.23 eV above the valence-band top.", "No starting structure put a second hole into the first one's distortion, so a state with two may lie lower than any here, which would deepen its level or add one."]}, "run_times": {"this_property": ["Our DFT code, r²SCAN single point (4 atoms, 108 k-points): 5 s on 4 vCPUs (AMD EPYC).", "Our DFT code, HSE06 single point (4 atoms, 108 k-points): 11 s on 16 vCPUs (AMD EPYC).", "Our DFT code, r²SCAN single point with band energies (4 atoms, 256 k-points, bands at 4 k-points): 8 s on 4 vCPUs (AMD EPYC).", "Our DFT code, r²SCAN DFPT Γ-point phonons, permittivity and Born charges with their ground state (4 atoms, 196 k-points, 784-point k-mesh for the density and further k-points of its own for the field's response): 95 s on 4 vCPUs (AMD EPYC).", "pydefect, finite-size charge corrections, 13 runs: 2 to 3 s each on 4 vCPUs, summing to 31 s.", "Its runs, timed or not, include those on the perfect crystal, and the semilocal search for the defect's structures."]}}